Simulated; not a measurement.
{"fragment": "Ru(CH3C(O)CHC(CH2)O)(acac)", "formula": "RuC10H13O4", "abbreviations": {"acac": "acetylacetonate, C5H7O2"}, "face": "Ru(0001)", "about": "Part of a network of reactions for the thermal atomic layer deposition of Ru on itself. The slab was cut from the crystal at rev-vdW-DF2's lattice (a = 2.711, c = 4.276 Å), and is 6.4 Å thick, with its lowest 50% of atoms held. In rev-vdW-DF2's tests of this slab with Cl, CO and an adatom, a finer k-mesh than the energies' moved an energy of adsorption by up to 0.01 eV (0.5%), a wider cell (where the site was the same) by 0.01 eV (0.6%), and more held layers by 0.07 eV (3.3%), where the percentages are of those energies' mean size.", "method": "Plane-wave PAW DFT. rev-vdW-DF2 made the structures and vibrations, from starts that learned potentials proposed, and r²SCAN+rVV10, optB88-vdW and RPBE are single points on those structures. optB88-vdW is close kin to rev-vdW-DF2, so their agreement shows little, and RPBE has no dispersion, so it binds large fragments too weakly. A star marks what is adsorbed. Each fragment is alone in its cell on a clean face, where a film that grows is crowded and rough. Energies are electronic, with no zero-point energy unless they say so. The slab is Ru100, with its lowest 50 atoms held, in a cell of 1.59 nm² by 25 Å, with a dipole correction. Its k-mesh is 2×2 shifted for structures and 3×3 shifted for energies, which are extrapolated from a Gaussian smearing of 0.2 eV. Each energy had a search for lower electronic states. rev-vdW-DF2's also tested for a magnet, and the other methods have spin only where it found one. Free molecules and solids were relaxed in rev-vdW-DF2 too, in cells and meshes of their own, and each method has one cutoff for them and the slab. Atoms count as bonded within 1.22 times the sum of their covalent radii plus 0.1 Å, and hollows of different stacking aren't told apart. Wavenumbers are with the slab held still, so by the reduced mass the stretch of a bond to one of its atoms is too low, by up to about half where that atom is much the lighter.", "search": "The learned potential PET-MAD relaxed 64 starts, which were made by docking it at random sites. It then tried 32 changes to the lowest. Another learned potential relaxed 96 more starts. DFT relaxed 4 of the proposed structures.", "known_errors": ["Against 9 binding energies of H, O and small molecules on Ru, Rh and Ir, derived from measurements, the mean absolute error was 0.33 eV (29% of the mean size) in rev-vdW-DF2, 0.49 (43%) in r²SCAN+rVV10, 0.33 (29%) in optB88-vdW and 0.29 (25%) in RPBE. In rev-vdW-DF2, all of them were too strong. RPBE's error is mostly that of NH₃ and two alkanes, which it binds too weakly or not at all. In rev-vdW-DF2, 7 differences between them of over 0.2 eV (0.61 on average) were 25% off, and 100% had the right sign. So rev-vdW-DF2 missed our pass mark (0.2 eV and 25%, with differences under 50% off and 85% right in sign). Trends between faces are barely tested. No measured case had a halogen, a precursor or a large ligand, or was on Mo or a compound.", "In all 26 whole reactions that were checked against tabulated enthalpies (of metal halides, carbonyls and RuO₄), all four methods put the way from the gaseous precursor to the film too far uphill, by a mean 1.6 to 1.9 eV a molecule (47% to 57% of the mean size). Their spread doesn't show this error, and how it's shared among the steps is unknown.", "A random 75 early fragments were searched again, about three times as hard and from another seed. In rev-vdW-DF2 that found a state over 0.1 eV lower (3% of a mean formation energy) in 6 of them, by at most 0.8 eV. The larger ones among them had had about 50 to 65 starts on PET-MAD, where later ones have 112."], "first_starts_that_became_something_else_on_PET-MAD": {"RuH(CH3C(O)CHC(CH)O)(acac)*": 1, "RuH(CH3C(O)CHC(CH2)O)(CH3C(O)CC(CH3)O)*": 1, "Ru(acac)* + CH3C(O)CHC(CH2)O*": 1}, "formation_energy_eV": {"reaction": "Ru(solid) + 10 CH4(g) + 4 H2O(g) → Ru(CH3C(O)CHC(CH2)O)(acac)* + 17.5 H2(g)", "rev-vdW-DF2": 8.4, "r²SCAN+rVV10": 9.08, "optB88-vdW": 8.16, "RPBE": 13.98, "range": "5.82 eV, 59% of their mean size (0.92 eV without RPBE)", "signs": "agree"}, "in_rev-vdW-DF2": {"bonded": "Ru to 3 Ru; C to 1 Ru (×4); O to 1 Ru (×3); C to 2 Ru", "bonds_to_the_slab_Å": {"Ru1–Ru(s)": [2.49, 2.68, 2.75], "C2–Ru(s)": [2.2], "O6–Ru(s)": [2.14], "C7–Ru(s)": [2.25], "O14–Ru(s)": [2.18], "C19–Ru(s)": [2.21], "O20–Ru(s)": [2.36], "C21–Ru(s)": [2.48, 2.5], "C23–Ru(s)": [2.22]}, "own_bonds_Å": {"C2–C5": 1.44, "Ru1–O6": 2.06, "C5–O6": 1.35, "C5–C7": 1.45, "C7–C9": 1.42, "C9–C10": 1.5, "Ru1–O14": 2.05, "C9–O14": 1.34, "C15–C19": 1.52, "Ru1–O20": 2.03, "C19–O20": 1.39, "C19–C21": 1.46, "C21–C23": 1.46, "C23–C24": 1.52, "Ru1–O28": 2.04, "C23–O28": 1.39}, "bader_charge_e": -1.25, "bader_charges_e": {"Ru1": 0.92, "C2": -0.14, "C5": 0.53, "O6": -1.04, "C7": -0.11, "C9": 0.56, "C10": 0.0, "O14": -1.05, "C15": 0.03, "C19": 0.42, "O20": -1.01, "C21": -0.13, "C23": 0.43, "C24": 0.03, "O28": -1.01}, "work_function_eV": {"clean": 5.29, "with_it": 4.26}, "d_band_centre_of_the_bonded_atoms_when_clean_eV": -1.46, "largest_move_of_a_slab_atom_Å": 0.19, "wavenumbers_cm-1": "58 78 84 97 118 168 171 173 190 201 210 227 235 252 255 259 261 263 279 289 308 313 345 362 382 412 434 439 449 473 541 550 580 601 653 655 682 781 782 818 854 862 881 897 937 968 988 989 1000 1002 1004 1056 1128 1134 1190 1242 1245 1274 1292 1341 1343 1357 1360 1380 1402 1403 1405 1422 1423 1424 1460 2717 2900 2901 2934 2958 2964 3003 3010 3011 3035 3042 3062 3083", "poses_and_their_eV_above_it_on_the_structures_mesh": [["Ru to 3 Ru; C to 1 Ru (×4); O to 1 Ru (×3); C to 2 Ru", 0.0], ["Ru to 3 Ru; C to 1 Ru (×5); O to 1 Ru (×4); C to 2 Ru", 0.04], ["Ru to 3 Ru; C to 1 Ru (×5); O to 1 Ru (×3)", 0.05], ["Ru to 2 Ru; C to 1 Ru (×4); O to 1 Ru (×2)", 0.19]], "structure_Å": "Ru1 0.00 0.00 2.05; C2 2.66 3.45 2.25; H3 3.52 2.88 2.61; H4 2.59 4.47 2.65; C5 1.43 2.72 2.19; O6 1.53 1.37 2.16; C7 0.15 3.39 2.30; H8 0.20 4.41 2.69; C9 -1.14 2.79 2.33; C10 -2.31 3.57 2.87; H11 -3.22 3.45 2.24; H12 -2.09 4.64 2.97; H13 -2.59 3.14 3.85; O14 -1.41 1.48 2.22; C15 2.31 -3.42 3.03; H16 2.16 -3.12 4.08; H17 2.22 -4.52 2.96; H18 3.32 -3.13 2.73; C19 1.28 -2.74 2.15; O20 1.50 -1.37 2.12; C21 -0.06 -3.30 2.15; H22 -0.08 -4.32 2.54; C23 -1.38 -2.69 2.16; C24 -2.43 -3.35 3.05; H25 -2.26 -3.04 4.10; H26 -2.38 -4.44 2.97; H27 -3.44 -3.02 2.76; O28 -1.56 -1.31 2.14; Ru(s) -0.09 -1.09 -0.19; Ru(s) -1.47 1.21 0.06; Ru(s) 1.32 1.18 0.04; Ru(s) 2.66 3.59 0.05; Ru(s) -0.11 3.61 0.08; Ru(s) 1.27 -3.45 0.06; Ru(s) 2.62 -1.14 0.05; Ru(s) -1.43 -3.44 0.07"}, "run_times": ["a search for a fragment's poses with the learned potential PET-MAD (128 atoms): 582 s on 16 vCPUs (AMD EPYC).", "relaxations with a learned potential, and not DFT (128 atoms): 21 s on one shared H100.", "rev-vdW-DF2 relaxation of a slab, 5 runs (100 to 128 atoms): 82 to 593 s each on 16 vCPUs (AMD EPYC).", "rev-vdW-DF2 single point on a slab, with a search for lower electronic states, 3 runs (100 to 128 atoms): 47 to 837 s each on 16 vCPUs (AMD EPYC).", "r²SCAN+rVV10 single point on a slab, with a search for lower electronic states, 2 runs (100 to 128 atoms): 266 to 340 s each on 16 vCPUs (AMD EPYC).", "optB88-vdW single point on a slab, with a search for lower electronic states, 2 runs (100 to 128 atoms): 78 to 120 s each on 16 vCPUs (AMD EPYC).", "RPBE single point on a slab, with a search for lower electronic states, 2 runs (100 to 128 atoms): 54 to 78 s each on 16 vCPUs (AMD EPYC).", "a run of the DFT code that needed more memory (128 atoms): 1,030 s on 16 vCPUs (AMD EPYC).", "rev-vdW-DF2 single point on a slab, with a search for lower electronic states (128 atoms): 358 s on 32 vCPUs (AMD EPYC).", "rev-vdW-DF2 force constants of an adsorbate by finite differences in the DFT code, 5 runs (128 atoms): 991 to 1,861 s each on 16 vCPUs (AMD EPYC)."]}